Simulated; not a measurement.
{"property": "capture of carriers at a defect's level", "host": "α-Al₂O₃", "formula": "Al2O3", "space_group": "R-3c", "defect": "C on a site of Al next to C on a site of O", "symbol": "C_Al–C_O", "level": "(-2/-3)", "method": "Every value is calculated by DFT, and not measured, in our plane-wave PAW DFT code. Each is under its method's name: the screened hybrid HSE06; DD-r²SCAN, which is r²SCAN with a share of 1/ε∞ = 0.322 of unscreened exact exchange; the middle-range hybrid HISS; or plain r²SCAN, whose gap is too narrow. The cell has 190 sites, on r²SCAN's lattice, with one mean-value k-point and smooth cutoffs centred on 510 eV (HSE06 and HISS) and 540 eV (DD-r²SCAN and r²SCAN). Each charge's start came from a search of many sites, shapes and spins in r²SCAN and HSE06, on an earlier build. HSE06 relaxed those starts. To find two states that a downhill path joins, one charge's structure is then given the other charge and relaxed. Each method relaxed both states at those spins, and followed each along the line through the minima, with closed shells kept unpolarised. Lower electronic states were searched for at both minima's structures, and not at the other points. The points take a looser SCF tolerance than the default, which moved a test's energy by under 0.2 meV. Where the carrier leaves its orbital on the defect, the difference of the two curves is extended as a straight line. Levels have Kumagai and Oba's correction (Phys. Rev. B 89, 195205), and count from that method's own band edges. The ions beyond the cell are added, as a second vibration that a point charge displaces, to the relaxation energies, Huang–Rhys factors, light, barriers and cross-sections. Cross-sections follow Alkauskas, Yan and Van de Walle (Phys. Rev. B 90, 075202), on each method's anharmonic curves. All take HSE06's electron–phonon coupling with the bands within 26 meV of the edge, uncorrected for the cell's charge, and a point charge's Sommerfeld factor at HSE06's harmonic mean mass. That analysis is by our own code. There is no spin–orbit coupling, dispersion term, vibrational entropy or narrowing of the gap by vibrations.", "lab_check": {"result": "This kind missed most of the marks that were set before it was compared with measurements. Only its levels passed. The figures are HSE06's, mostly for Si, Ge and GaN, and no gate oxide or silicon nitride was checked.", "levels": "Passed in HSE06 and DD-r²SCAN, and missed in the other two. 55 of 57 were found, and missed by 0.13 eV on average (10% of the gap), and by up to 0.67. DD-r²SCAN's missed by 0.13, HISS's by 0.18 and r²SCAN's by 0.28. Differences within a host missed by 0.14 eV, which is 90% of their mean size, though those over 0.2 eV had the right sign in 93% of pairs. The only three in oxides (Ga₂O₃ and ZnO) were all about 0.4 eV too shallow (34 to 71% of their depth). HSE06's gaps of GaN and AlN are 8% too narrow, and the other hybrids' 5 to 16% too wide. Oxides' gaps may be further off.", "relaxation_energies": "Missed. 20 were too large by 0.17 eV on average (53% of the measured mean), as an offset and not a factor, and the other hybrids' were larger still. In GaN about 0.07 eV of that comes from how the measured ones are defined. Changes within a host were good to 28%, and those over 0.1 eV had the right sign in 96% of pairs. Ten phonon energies were 37% too low, largely as they leave out the ions beyond the cell.", "light": "Missed. All 16 energies were too low, by 0.45 eV on average (17%; DD-r²SCAN's missed by 12% and HISS's by 11%) and by up to 1.3 in ZnO, though changes over 0.2 eV within a host all had the right sign. Ten widths in GaN were within 11% on average, but their order was unreliable.", "cross_sections": "Missed badly. 30 of 44 got a value. The 16 that release under three times their relaxation energy were off by a median factor of 10, and by up to 10⁵. The other 14 were off by a median factor of about 6,000, and by up to 10¹⁰ or more, nearly all too low, as were all 7 at attractive centres.", "barriers": "Missed. The cross-sections' own had a value for only 11, which missed by 0.02 eV on average, or as much as their size. Of the 16 classical barriers on the curves, 8 were under 0.1 eV, and the rest were 0.12 to 2.3 eV. So a high barrier or a small cross-section here doesn't show that the real capture is slow."}, "known_error": "A random sample, of 69 levels of 25 defects, was repeated in HSE06 in a cell about twice as large, at one k-point. In gaps over 2 eV the levels moved by 0.3% of the gap on average, the relaxation energies by 1.5% of their mean and the barriers by 5% of theirs. In narrower gaps those were 1.3%, 7% and 27%, the last mostly in a few cases. Cross-sections typically moved under twofold, but at worst by over 10⁵ (in Ge). By the later, fuller set of those repeats, about one in nine distances between the minima, and one in seven Huang–Rhys factors, moved by 10% or more. Searching 26 crossings in all coordinates changed their barriers by about 20% of their mean, and lowered 5 by over 0.1 eV. In a small cell, VASP's HSE06 repeated 172 sums of the two relaxation energies to 0.3% of their mean in the wider gaps, and to 0.5% in the narrower. In one more it ended in another electronic state, and was 55% higher. A barrier that rests on an extended curve is rough. Searching 61 defects again, with three times the random moves, found a lower state at 7 of their 183 stable charges (4%).", "definitions": "Q is the mass-weighted distance along the straight line from the higher charge's minimum (x = 0) to the lower's (x = 1). A charge's relaxation energy is its energy at the other's structure above its own minimum. Its phonon energy is from the cell's curvature along Q about that minimum, and its Huang–Rhys factor counts the phonons in its relaxation. A barrier on the curves is the least classical energy at which the two states meet, with the carrier at its band's edge. Tunnelling or a crossing off the line can make a real activation energy far lower, and a repulsive centre's field adds to it. Marcus's is (released − λ)²/4λ, for the mean relaxation energy λ, where the two are within twofold. A capture is inverted if it releases more than the final charge's relaxation energy. Light's energies are vertical ones, between the level and that band's edge. They're given where they lie in the gap and both charges keep the carrier on the defect, and don't show that it glows. A width is at half height, for a Gaussian. It takes one vibration along the line for all those in the cell, and so is narrower than they would give wherever soft and stiff ones both take part. A cross-section is for direct capture by many phonons alone, into one final structure, and is the coefficient over √(3kT/m), with the density-of-states mass. It leaves out capture through excited or hydrogen-like states, other vibrations, Auger capture and light, so a real one can be far larger. The carrier is taken to be in its band, though many oxides trap holes by themselves. A host's atom between the sites, with an empty site beside it, has sometimes just swung aside by about 1 Å, with its bonds whole. A small v is a vacancy.", "notes_with_values_in_HSE06_unless_they_name_another_method": ["Some of these results are doubtful; see the notes after them."], "band_gap_eV": {"HSE06": 8.11, "DD-r²SCAN": 10.15, "HISS": 9.45, "r²SCAN": 7.15}, "level_above_valence_band_eV": {"HSE06": 4.81, "DD-r²SCAN": 6.13, "HISS": 5.72, "r²SCAN": 4.02}, "distance_between_the_minima_u½Å": {"HSE06": 3.75, "DD-r²SCAN": 4.95, "HISS": 4.98, "r²SCAN": 3.7}, "longest_move_of_an_atom_Å": {"HSE06": 0.61, "DD-r²SCAN": 1.0, "HISS": 1.01, "r²SCAN": 0.6}, "part_of_each_relaxation_energy_from_ions_beyond_the_cell_eV": 0.39, "states": [{"charge": -2, "net_spin_μB": 1, "structure_in_HSE06": "One C lies on a 4-fold site of O, with 1 C at 1.30 Å, 3 Al at 1.94 to 2.08 Å and 1 O at 2.50 Å. One C lies between the sites, with 1 C at 1.30 Å and 1 O at 1.41 Å. A 6-fold site of Al is empty, 1.69 Å from the C and 1.20 Å from the C. Those two atoms are 1.30 Å apart.", "relaxation_energy_eV": {"HSE06": 2.42, "DD-r²SCAN": 3.01, "HISS": 3.11, "r²SCAN": 2.09}, "phonon_energy_meV": {"HSE06": 76, "DD-r²SCAN": 74, "HISS": 76, "r²SCAN": 58}, "Huang_Rhys_factor": {"HSE06": 30.0, "DD-r²SCAN": 39.0, "HISS": 39.0, "r²SCAN": 33.0}}, {"charge": -3, "net_spin_μB": 0, "structure_in_HSE06": "One C lies on a 4-fold site of O, with 1 C at 1.24 Å and 3 Al at 1.96 to 2.12 Å. A 6-fold site of Al is empty, 1.76 Å from the C and 1.62 Å from the C. Those two atoms are 1.24 Å apart.", "relaxation_energy_eV": {"HSE06": 3.6, "DD-r²SCAN": 4.01, "HISS": 3.98, "r²SCAN": 3.61}, "phonon_energy_meV": {"HSE06": 55, "DD-r²SCAN": 79, "HISS": 79, "r²SCAN": 55}, "Huang_Rhys_factor": {"HSE06": 62.0, "DD-r²SCAN": 49.0, "HISS": 49.0, "r²SCAN": 62.0}}], "electron_capture": {"reaction": "C_Al–C_O(-2) + e⁻ → C_Al–C_O(-3)", "centre": "repulsive", "energy_released_eV": {"HSE06": 3.31, "DD-r²SCAN": 4.02, "HISS": 3.73, "r²SCAN": 3.13}, "barrier_on_the_curves_eV": {"HSE06": 0.02, "DD-r²SCAN": 0.0, "HISS": 0.04, "r²SCAN": 0.03}, "Marcus's_barrier_eV": {"HSE06": 0.01, "DD-r²SCAN": 0.02, "HISS": 0.0, "r²SCAN": 0.01}, "absorbed_light_that_frees_the_carrier_eV": {"HSE06": 5.73, "DD-r²SCAN": 7.03, "HISS": 6.84, "r²SCAN": 5.22}, "direct_multiphonon_cross_section_at_300_K_cm²": {"HSE06": 3.1e-17, "r²SCAN": 1.5e-17}, "in_HSE06": {"coupling_eV_per_u½Å": 0.11, "coupling_taken_at": "C_Al–C_O(-3)", "Sommerfeld_factor_at_300_K": 0.00023, "coefficient_at_300_K_cm³_per_s": 5.8e-10, "cross_section_cm²": {"150 K": 2.5e-18, "450 K": 9.3e-17}, "its_activation_energy_near_300_K_eV": 0.08}}, "hole_capture": {"reaction": "C_Al–C_O(-3) + h⁺ → C_Al–C_O(-2)", "centre": "attractive", "energy_released_eV": {"HSE06": 4.81, "DD-r²SCAN": 6.13, "HISS": 5.72, "r²SCAN": 4.02}, "barrier_on_the_curves_eV": {"DD-r²SCAN": "not found, as the level stops moving", "HISS": "not found, as too few points count"}, "Marcus's_barrier_eV": {"HSE06": 0.27, "DD-r²SCAN": 0.49, "HISS": 0.33, "r²SCAN": 0.12}, "emitted_light_eV": {"HSE06": 2.39, "DD-r²SCAN": 3.12, "HISS": 2.61, "r²SCAN": 1.93}, "its_width_at_0_K_eV": {"HSE06": 0.66, "DD-r²SCAN": 0.64, "HISS": 0.64, "r²SCAN": 0.63}, "absorbed_light_that_frees_the_carrier_eV": {"DD-r²SCAN": 10.14}, "doubts_on_the_cross_section": "An attractive centre often captures much faster through its hydrogen-like states.", "direct_multiphonon_cross_section_at_300_K_cm²": {"HSE06": 6.2e-23, "r²SCAN": 2.7e-20}, "in_HSE06": {"coupling_eV_per_u½Å": 0.015, "coupling_taken_at": "C_Al–C_O(-2)", "Sommerfeld_factor_at_300_K": 46.0, "coefficient_at_300_K_cm³_per_s": 4.9e-16, "cross_section_cm²": {"150 K": 5.7e-23, "450 K": 1.6e-22}, "its_activation_energy_near_300_K_eV": 0.03}}, "agreement_between_methods": {"the_level_lies": {"in the gap's upper half": "HSE06, DD-r²SCAN, HISS and r²SCAN"}, "the_lower_barrier_on_the_curves_is": {"the electron's": "HSE06 and r²SCAN"}, "the_electron's_capture_is": {"not inverted": "HSE06, HISS and r²SCAN", "inverted": "DD-r²SCAN"}, "the_hole's_capture_is": {"inverted": "HSE06, DD-r²SCAN, HISS and r²SCAN"}, "range_of_λ_among_the_hybrids_as_percent_of_its_mean": 16}, "atoms_in_HSE06": {"orbital_that_takes_the_carrier": "By Löwdin's projections at x = 0.5 and one k-point, which can make like atoms differ, it has 40% on C2 (mostly p), 20% on O1 (mostly p) and 16% on C1 (mostly p), and 1% on the half of the atoms that is furthest from the defect.", "bonds_and_near_distances_that_change_most_Å_from_-2_to_-3": ["O1–C2 1.408 → 2.329", "Al4–C2 2.694 → 2.063", "Al4–O7 2.006 → 2.288", "Al4–O6 2.013 → 2.273", "Al6–O1 1.974 → 1.760", "Al5–O1 2.023 → 1.818"], "columns": "atom | place at x = 0, in Å from the defect's middle | move to x = 1, in Å | moments at x = 0 and 1, in μB | Bader charges likewise", "nearest_atoms": ["C1 | -0.37 0.83 0.18 | 0.00 0.15 -0.10 | 0.17 0.00 | -1.26 -1.08", "C2 | 0.00 -0.39 0.48 | 0.07 0.48 0.36 | 0.43 0.00 | 0.21 -0.63", "O1 | -0.55 -1.66 0.24 | -0.16 -0.35 -0.01 | 0.10 0.00 | -1.46 -1.68", "Al1 | -2.10 0.92 1.03 | -0.01 -0.03 0.04 | 0.02 0.00 | 2.55 2.56", "Al2 | 0.41 2.15 -1.16 | 0.01 0.06 -0.07 | 0.01 0.00 | 2.57 2.57", "O2 | 2.25 -0.58 0.22 | 0.00 0.03 0.03 | 0.05 0.00 | -1.66 -1.67", "Al3 | 0.36 2.27 1.49 | 0.03 0.08 0.02 | 0.04 0.00 | 2.56 2.57", "O3 | 1.14 -1.77 -2.10 | 0.00 0.00 -0.01 | 0.00 0.00 | -1.71 -1.71", "O4 | 1.17 0.91 -2.15 | 0.01 0.01 -0.01 | 0.00 0.00 | -1.71 -1.71", "O5 | -1.20 -0.47 -2.15 | 0.02 0.03 0.02 | 0.01 0.00 | -1.71 -1.71", "Al4 | 0.37 -0.44 3.15 | -0.04 0.04 -0.33 | 0.03 0.00 | 2.58 2.58", "Al5 | -1.98 -1.72 -1.19 | 0.11 -0.01 0.05 | 0.01 0.00 | 2.59 2.59", "Al6 | 0.42 -3.18 1.06 | -0.05 0.00 -0.06 | 0.01 0.00 | 2.58 2.59", "O6 | -0.35 -1.71 4.53 | -0.02 -0.01 0.00 | 0.00 0.00 | -1.73 -1.72", "O7 | 1.83 -0.45 4.52 | 0.03 0.00 0.00 | 0.00 0.00 | -1.73 -1.72"]}, "curves_in_HSE06": {"columns": "x | Q in u½Å | the cell's energy in eV above its own minimum, of C_Al–C_O(-2) | of C_Al–C_O(-3). Brackets mark a point that the curve leaves out, as one charge's electrons are changing their state there or before it, and a dash one that wasn't obtained.", "points": ["-0.36 | -1.36 | 2.675 | 7.045", "-0.29 | -1.09 | 1.446 | 5.648", "-0.21 | -0.78 | 0.606 | 4.576", "-0.19 | -0.70 | 0.456 | 4.357", "0.00 | 0.00 | 0.000 | 3.203", "0.17 | 0.63 | 0.142 | 2.519", "0.33 | 1.25 | 0.386 | 1.788", "0.50 | 1.88 | 0.671 | 1.074", "0.67 | 2.50 | 1.030 | 0.502", "0.83 | 3.13 | 1.478 | 0.132", "1.00 | 3.75 | 2.026 | 0.000", "1.17 | 4.40 | 2.731 | 0.162", "1.33 | 4.99 | 3.521 | 0.621", "1.49 | 5.58 | (4.508) | 1.417", "1.65 | 6.17 | – | 2.610"]}, "host_crystal": {"primitive_cell_Å": ["-4.7596 0.0000 0.0000", "2.3798 -4.1219 0.0000", "-2.3798 1.3740 4.3321"], "supercell_matrix": [[-2, -3, -1], [0, 2, -1], [3, 0, -1]], "nearest_image_Å": 12.7, "means_over_directions_in_r²SCAN": {"optical_permittivity": 3.1, "static_permittivity": 10.1, "mean_longitudinal_optical_phonon_meV": 108}, "masses_of_one_band_and_valley_in_HSE06": {"electron": {"density_of_states": 0.38, "harmonic_mean": 0.38}, "hole": {"density_of_states": 2.1, "harmonic_mean": 0.9}}}, "notes_on_the_results": {"notes_with_values_in_HSE06_unless_they_name_another_method": ["This C_Al–C_O(-2) lies 0.27 eV above the lowest that was found at that charge, and so is metastable. The level between the two charges' lowest states is at 5.08 eV from the valence band's edge.", "In C_Al–C_O(-2), C has left its site.", "C_Al–C_O(-2) is never the lowest charge (a negative U), by at least 0.64 eV: -1 and -3 are equal at 5.72 eV from the valence band's edge.", "In C_Al–C_O(-3), C has left its site.", "At the other charge's structure C_Al–C_O(-3) has a lower electronic state than the one whose values are given: by 0.09 eV in DD-r²SCAN (net spin 0 μB).", "In HSE06 and r²SCAN an atom moves by over 0.6 Å, so one straight vibration describes the change only roughly.", "In DD-r²SCAN and HISS an atom ended over 0.25 Å from its start, so the values are for another structure than HSE06's.", "In DD-r²SCAN the level stops moving along the line before it reaches the valence band. An excited state, which an extended curve may follow, or other motions could still take it there, so this doesn't show that holes are captured slowly.", "In DD-r²SCAN and HISS a curve has a hump between the minima, so the straight line is a poor path, and its barriers, phonon energies and cross-sections may be far off."]}, "run_times": ["HSE06 relaxation and search for lower electronic states in our DFT code, 4 runs (190 atoms): 21 to 33 s each on one H100.", "HSE06 in our DFT code: both charges' relaxations, the points of both curves, and the searches for lower electronic states (190 atoms): 209 s on one H100.", "HSE06 relaxation of the perfect supercell, and band edges in the primitive cell, in our DFT code (190 atoms): 22 s on one H200.", "HSE06 electron–phonon couplings with the band edges in our DFT code (190 atoms): 116 s on one H100.", "DD-r²SCAN in our DFT code: both charges' relaxations, the points of both curves, and the searches for lower electronic states (190 atoms): 288 s on one H100.", "DD-r²SCAN relaxation of the perfect supercell, and band edges in the primitive cell, in our DFT code (190 atoms): 14 s on one H200.", "HISS in our DFT code: both charges' relaxations, the points of both curves, and the searches for lower electronic states (190 atoms): 402 s on one H100.", "HISS relaxation of the perfect supercell, and band edges in the primitive cell, in our DFT code (190 atoms): 28 s on one H200.", "r²SCAN in our DFT code: both charges' relaxations, the points of both curves, and the searches for lower electronic states (190 atoms): 628 s on 32 vCPUs (Intel Xeon 6975P-C).", "r²SCAN relaxation of the perfect supercell, and band edges in the primitive cell, in our DFT code (190 atoms): 12 s on 32 vCPUs (AMD EPYC)."]}